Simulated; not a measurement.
{"formula": "K2SmHoTe4", "space_group": "P2/m", "property": "electric field gradients and quadrupole couplings", "method": {"name": "r²SCAN+rVV10", "program": "our DFT code", "known_error": "In our tests on 74 crystals, 83 quadrupole couplings of various elements lay typically 10% from the measured ones, and within 25% four times in five, though small ones can be far off."}, "notes": ["The gradients are for atoms at rest. Vzz is the tensor's principal value of largest size. A coupling is the size of eQVzz/h, for the isotope's tabulated quadrupole moment Q (Stone, IAEA, INDC(NDS)-0833, 2021). A site's number counts its element's sites in the structure's order.", "Spin–orbit coupling is left out, which can move the gradients at and beside Te. In our tests it moved some heavy elements' by next to nothing, and Bi's in Bi₂Se₃ by over half.", "Any hyperfine field from the 4f moments of Sm and Ho is left out.", "The remaining notes are on the crystal's structure and ground state.", "Sm and Ho are calculated as trivalent, with their 4f electrons held in the core, so those moments and levels are left out. Their PAW files are pslibrary's, regenerated with an added f projector that was set by agreement with VASP.", "Sm's empty 4f level may really lie below the conduction band, and narrow the gap.", "The gap in r²SCAN+rVV10 is typically 20 to 30% too narrow, by our tests.", "With spin–orbit coupling a gap in r²SCAN+rVV10 is usually too narrow, so it needn't be nearer the real one than the gap without.", "The ground state's values with spin–orbit coupling are our DFT code's without it, plus the changes that VASP finds in r²SCAN, since our DFT code can't add it with our PAW files that hold 4f electrons in the core."], "caution": "The crystal's structure or ground state is in some doubt; see the notes after the results.", "structure": {"cell": {"a": 7.766, "b": 4.482, "c": 8.507, "beta": 107.7}, "sites": [["K", "1a", 0, 0, 0], ["K", "1e", 0.5, 0.5, 0], ["Sm", "1f", 0, 0.5, 0.5], ["Ho", "1g", 0.5, 0, 0.5], ["Te", "2m", 0.2433, 0, 0.7144], ["Te", "2n", 0.2679, 0.5, 0.2884]], "relaxed_in": "r²SCAN+rVV10", "starting_structure": "a calculated one from the Alexandria database"}, "values": {"sites": {"K1": {"Vzz_1e21_V_per_m2": -0.8, "asymmetry": 0.07, "Vzz_axis": "at 48° to its shortest bond (to Te)", "isotope": "39K", "quadrupole_coupling_size_MHz": 1.17, "highest_NQR_line_MHz": 0.586}, "K2": {"Vzz_1e21_V_per_m2": -0.87, "asymmetry": 0.08, "Vzz_axis": "at 46° to its shortest bond (to Te)", "isotope": "39K", "quadrupole_coupling_size_MHz": 1.27, "highest_NQR_line_MHz": 0.636}, "Sm": {"Vzz_1e21_V_per_m2": null}, "Ho": {"Vzz_1e21_V_per_m2": null}, "Te1": {"Vzz_1e21_V_per_m2": 1.9, "asymmetry": 0.36}, "Te2": {"Vzz_1e21_V_per_m2": -1.96, "asymmetry": 0.7}}}, "ground_state": {"method": "r²SCAN+rVV10", "program": "our DFT code", "energy_above_hull_meV_per_atom": 2, "magnetic_order_without_4f_moments": "none"}, "notes_on_the_results": {"notes": ["In 10²¹ V/m², Vzz comes out as −0.68 (asymmetry 0.67) at Sm and +0.68 (asymmetry 0.47) at Ho. That isn't given as a value, since the 4f electrons are frozen as a round shell, which leaves out their own gradient.", "The remaining notes are on the crystal's structure and ground state.", "The ground state's band edges weren't searched for again with spin–orbit coupling, so its gap with that may be too wide."]}, "run_times": {"this_property": ["Our DFT code, r²SCAN+rVV10 single point with electric field gradients (8 atoms, 140 k-points): 34 s on 4 vCPUs (Intel Xeon)."]}}